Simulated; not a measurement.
{"formula": "C12H13ClN2O", "space_group": "Pmn2_1", "property": "refractive index and optical absorption", "method": {"name": "r²SCAN+rVV10 by independent particles, moved to HSE06's gap, without excitons, local fields, phonons or spin–orbit coupling", "program": "dft", "known_error": "In our tests on three crystals of molecules or rare-gas atoms the refractive index was 6 to 9% too high, partly because their relaxed cells are denser than the measured ones."}, "notes": ["Local fields, which are strong in a molecule or a molecular ion, would lower the index most along its bonds, and can halve the birefringence, though they hardly changed a carbonate's.", "The onsets rest on HSE06's gap, which is too narrow in such crystals, and leave out excitons, which lower a real edge and so take back much of that error, or reverse it. In our two tests, that gap lay 0.3 and 0.4 eV above the measured edge of absorption.", "The remaining notes are on the crystal's structure and ground state.", "In a crystal of molecules, the gap in r²SCAN+rVV10 was typically 35 to 45% narrower than by G₀W₀ in our tests."], "caution": "The crystal's structure or ground state is in some doubt; see the notes after the results.", "values": {"refractive_index_at_long_wavelengths": 1.72, "electronic_permittivity": 2.97, "refractive_index_at_589_nm": 1.77, "refractive_index_at_589_nm_by_polarisation": {"along a": 1.69, "along b": 1.87, "along c": 1.73}, "birefringence_at_long_wavelengths": 0.161, "birefringence_at_589_nm": 0.185, "abbe_number": 24, "onset_of_direct_absorption_at_1_per_μm_eV": 3.89, "onset_above_band_gap_eV": 0.04, "onset_of_direct_absorption_at_10_per_μm_eV": 4.18, "direct_absorption_at_589_nm_per_μm": 0, "efficiency_of_an_ideal_solar_cell_0.5_μm_thick_by_direct_absorption_percent": 0.1}, "structure": {"cell": {"a": 6.587, "b": 12.255, "c": 7.109}, "sites": [["C", "2a", 0, 0.0066, -0.0552], ["C", "2a", 0, 0.3646, 0.3614], ["C", "2a", 0, 0.4815, 0.3094], ["C", "2a", 0, 0.5666, 0.4368], ["C", "2a", 0, 0.6078, 0.0508], ["C", "2a", 0, 0.6733, 0.3718], ["C", "2a", 0, 0.7684, 0.5], ["C", "2a", 0, 0.8014, 0.1062], ["C", "4b", 0.1826, 0.9546, -0.0146], ["C", "4b", 0.1839, 0.8514, 0.0665], ["H", "2a", 0, 0.088, 0.8845], ["H", "2a", 0, 0.3554, 0.5139], ["H", "2a", 0, 0.4403, 0.0259], ["H", "2a", 0, 0.5511, 0.5866], ["H", "2a", 0, 0.7413, 0.6455], ["H", "4b", 0.1351, 0.8177, 0.4735], ["H", "4b", 0.1333, 0.3247, 0.301], ["H", "4b", 0.1763, 0.1904, 0.6021], ["H", "4b", 0.1748, 0.0055, 0.4531], ["O", "2a", 0, 0.6251, 0.8822], ["N", "2a", 0, 0.5048, 0.1247], ["N", "2a", 0, 0.6921, 0.1838], ["Cl", "2a", 0, 0.3125, 0.8606]], "relaxed_in": "r²SCAN+rVV10", "starting_structure": "a measured one from the Crystallography Open Database"}, "ground_state": {"method": "r²SCAN+rVV10", "program": "dft", "energy_above_hull_meV_per_atom": 173, "magnetic_order": "none"}, "notes_on_the_results": {"notes": ["Every transition is moved up by 0.89 eV, which makes the least direct gap 3.86 eV, as in HSE06. That is also its band gap, to within 0.02 eV.", "The transition across r²SCAN+rVV10's least direct gap, at Γ, is weak: its Kane energy 2|p|²/m is 0.03 eV, as a mean over polarisations (0.00 along a, 0.00 along b and 0.10 along c). The first transition at that point whose mean Kane energy is 1 eV or more lies 2.15 eV higher.", "The polarisations' onsets lie close together: their spread, from where one reaches 1 per μm to where all do, is 0.05 eV.", "Up to 11 eV, the mean ε₂, smoothed by 0.1 eV, has 5 peaks, of which the lowest in energy and the most prominent are 0.90 at 4.2 eV, 1.4 at 4.7 eV, 6.2 at 6.3 eV and 1.5 at 8.8 eV.", "The remaining notes are on the crystal's structure and ground state.", "The crystal's relaxation moved far from the starting structure.", "Its volume ends 6% smaller than in the measured structure from which it began. The calculation leaves out thermal and zero-point expansion."]}, "run_times": {"this_property": ["HSE06 single point with band energies (58 atoms, 18 k-points, bands at 6 k-points): 23 s on 32 vCPUs (AMD EPYC).", "r²SCAN+rVV10 single point with independent-particle optics (58 atoms, 36 k-points, 18-point k-mesh for the optics, 224 bands, k·p interpolation between the k-points): 60 s on 16 vCPUs (Intel Xeon).", "r²SCAN+rVV10 single point with independent-particle optics (58 atoms, 36 k-points, 1 k-point for the optics, 81 empty bands): 27 s on 16 vCPUs (AMD EPYC).", "Together these used 35 vCPU-minutes."]}}